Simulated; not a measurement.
{"formula": "LiZnVF6", "space_group": "P321", "property": "band gap", "method": {"name": "HSE06, without phonons or spin–orbit coupling", "program": "dft", "known_error": "In our tests on 44 magnetic insulators of 3d metals, HSE06 missed the measured gap, mostly an edge of absorption, by 0.7 eV on average, and was usually too wide."}, "notes": ["Excitations within a partly filled d shell can absorb light far below this gap.", "Coordinates of k are in the reciprocal axes of the conventional cell.", "The remaining notes are on the crystal's structure and ground state.", "r²SCAN+U can choose the wrong magnetic order, or give one to a crystal that really has none."], "caution": "The crystal's structure or ground state is in some doubt; see the notes after the results.", "structure": {"cell": {"a": 8.582, "c": 4.514}, "sites": [["Li", "1a", 0, 0, 0], ["Li", "2d", "1/3", "2/3", 0.4905], ["Zn", "3e", 0.3528, 0, 0], ["V", "3f", 0.6838, 0, 0.5], ["F", "6g", 0.1083, 0.5722, 0.7332], ["F", "6g", 0.1118, 0.2234, 0.7602], ["F", "6g", 0.2147, 0.4396, 0.2652]], "relaxed_in": "r²SCAN+U (U = 1 eV on V)", "starting_structure": "a guess, made by putting other elements into another crystal's structure, and relaxing or resizing it with learned potentials"}, "values": {"band_gap_eV": 3.69, "gap_type": "direct", "valence_top_at": "Γ", "conduction_bottom_at": "Γ", "least_direct_gap_eV": 3.69, "sizes_of_the_largest_moments_within_atomic_spheres_μB": {"V": 1.54}}, "ground_state": {"method": "r²SCAN+U", "program": "dft", "energy_above_hull_meV_per_atom": 0, "band_gap_eV": 1.86, "magnetic_order": "ferromagnetic", "kind_of_order_is_decided_in_this_method": false}, "notes_on_the_results": {"notes": ["Both edges belong to the majority spin.", "The valence bands are as high at a point near k = (0, 0.3, 0.15), to within 0.01 eV.", "The conduction bands are as low at K, to within 0.01 eV.", "The remaining notes are on the crystal's structure and ground state.", "The magnetic order is undecided, since the lowest states are too close to rank with confidence."]}, "run_times": {"this_property": ["HSE06 single point with band energies (27 atoms, 36 k-points, bands at 4 k-points, spin-polarised): 6.7 min on 16 vCPUs (Intel Xeon)."]}}